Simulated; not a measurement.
{"formula": "Ti2Cu3", "space_group": "P4/nmm", "property": "pair of antisites", "of": {"defect": "Cu and Ti on each other's sites", "charge": 0}, "method": {"name": "r²SCAN supercell, relaxed in a fixed cell", "program": "dft", "known_error": "It wasn't checked against measurement; in seven tests a larger cell changed it by up to 0.34 eV, and may change it by more where the two atoms aren't neighbours or leave their sites."}, "notes": ["Two nearby atoms of unlike elements, from among Cu and Ti, were exchanged in an antiferromagnetic supercell of 160 atoms that repeats every 8.8 Å, and all atoms were relaxed in the fixed cell.", "An element's sites are numbered in the order in which the structure lists them.", "The remaining notes are on the crystal's structure and ground state.", "r²SCAN can give a metal moments that are too large, or that the real one lacks, and can choose the wrong order."], "caution": "The crystal's structure or ground state is in some doubt; see the notes after the results.", "values": {"energy_to_exchange_two_nearby_atoms_eV": 1.47}, "structure": {"origin_choice": 2, "cell": {"a": 3.119, "c": 13.921}, "sites": [["Ti", "2c", 0.25, 0.25, 0.0609], ["Ti", "2c", 0.25, 0.25, 0.6459], ["Cu", "2c", 0.25, 0.25, 0.2549], ["Cu", "2c", 0.25, 0.25, 0.4556], ["Cu", "2c", 0.25, 0.25, 0.8357]], "relaxed_in": "r²SCAN", "starting_structure": "a measured one from the Crystallography Open Database"}, "ground_state": {"method": "r²SCAN", "program": "dft", "energy_above_hull_meV_per_atom": 2, "magnetic_order": "antiferromagnetic"}, "notes_on_the_results": {"notes": ["The cheapest pair is Cu2–Ti2 (2.65 Å), whose exchange takes 1.47 eV.", "The mean distance to the atoms that were nearest to each site goes from 2.60 to 2.67 Å with Ti on Cu2's site (6 Cu and 4 Ti, which end at 2.58 to 2.92 Å) and from 2.62 to 2.62 Å with Cu on Ti2's site (9 Cu and 1 Ti, which end at 2.54 to 2.70 Å).", "The exchanged atoms' moments: Ti +1.1 μB, against −0.4 on its own site. Each is counted in a sphere whose size follows the atom's shortest bond, so part of a change can come from that. It has a net moment of 3.76 μB.", "A learned potential (PET-OMat) gave DFT its first guesses, and found no other low minimum by pushing the atoms around this pair, leaving aside any in which it goes back. Also relaxed: Cu2–Ti2 (2.62 Å), 0.05 eV higher; Cu1–Ti2 (2.60 Å), 0.09 eV higher; Cu3–Ti2 (2.64 Å), 0.18 eV higher; Cu1–Ti1 (2.70 Å), 0.22 eV higher; Cu3–Ti1 (2.63 Å), 0.26 eV higher; Cu2–Ti1 (6.32 Å), 0.73 eV higher; Cu2–Ti1 (5.49 Å), 0.83 eV higher.", "The remaining notes are on the crystal's structure and ground state.", "Learned potentials relaxed some other structures of this formula and put them higher, and DFT didn't calculate them, so one may still be lower."]}, "run_times": {"this_property": ["Choice of a supercell: 2 s on 16 vCPUs (AMD EPYC).", "The learned potential PET-OMat, relaxations of a supercell with an antisite pair (160 atoms, 8 defect positions): 97 s on 16 vCPUs (AMD EPYC).", "r²SCAN relaxation in a fixed cell, 12 runs (160 atoms, 9 k-points, spin-polarised): from 3.3 min (4 steps) to 18 min (8 steps) on 16 vCPUs (AMD EPYC), summing to 1.7 h.", "r²SCAN single point, 25 runs (spin-polarised): from 27 s (20 atoms, 800 k-points) to 9.2 min (160 atoms, 9 k-points) on 16 vCPUs (AMD EPYC), summing to 2.3 h.", "r²SCAN single point (20 atoms, 72 k-points, spin-polarised): 21 s on 4 vCPUs (AMD EPYC).", "r²SCAN single point, 3 runs (160 atoms, 100 k-points, spin-polarised): 24 to 44 min each on 32 vCPUs (Intel Xeon), summing to 99 min.", "Together these used 117 vCPU-hours.", "Its runs, timed or not, include those on the perfect crystal."]}}